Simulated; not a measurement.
{"series": "Ta adatoms on Ir(111), under strain", "what_changes": "the biaxial strain", "about": "These values are gathered from the members' own records, and the series may have further members that aren't given here. A pair of members is compared in the methods that have both. The methods disagree on it if two put it in opposite orders, each by more than any stated margin, and it's otherwise too close to tell if one is within that margin. Signs are counted likewise. A percentage is null where the mean size is within the margin. Agreement between methods doesn't show that they're right.", "quantities": [{"quantity": "barrier for hopping, in the easiest direction, in eV", "methods_and_checks": [{"for": ["3% of biaxial compression", "1.5% of biaxial compression", "1.5% of biaxial tension", "3% of biaxial tension"], "about": "Plane-wave PAW in the DFT code. Sites and paths were searched on a learned potential that was corrected to each member's first method, and were converged in every semilocal one, while any hybrid's values are single points. A barrier for hopping is the highest saddle on the lowest route that was found from the adatom's lowest site to a copy of it, less that site's energy. On flat faces, mostly of metals, r²SCAN+rVV10's barriers have a median error of 26% against 87 measurements, which misses our mark of 20%. No strained, capped, alloyed or partly covered metal was among them."}, {"for": ["no strain"], "about": "Plane-wave PAW in the DFT code. Sites and paths were searched on a learned potential that was corrected to each member's first method, and were converged in every semilocal one, while any hybrid's values are single points. A barrier for hopping is the highest saddle on the lowest route that was found from the adatom's lowest site to a copy of it, less that site's energy. On flat faces, mostly of metals, r²SCAN+rVV10's barriers have a median error of 26% against 87 measurements, which misses our mark of 20%."}], "members": [{"member": "3% of biaxial compression", "r²SCAN+rVV10": 0.485, "PBEsol": 0.492, "RPBE": 0.477}, {"member": "1.5% of biaxial compression", "r²SCAN+rVV10": 0.546, "PBEsol": 0.551, "RPBE": 0.529}, {"member": "no strain", "r²SCAN+rVV10": 0.58, "PBEsol": 0.586, "RPBE": 0.556}, {"member": "1.5% of biaxial tension", "note": "Its own record lists a doubt.", "r²SCAN+rVV10": 0.591, "PBEsol": 0.597, "RPBE": 0.564}, {"member": "3% of biaxial tension", "note": "Its own record lists a doubt.", "r²SCAN+rVV10": 0.593, "PBEsol": 0.596, "RPBE": 0.562}], "agreement": {"margin": 0.02, "all methods": {"on_each_member's_sign": {"agree": 5, "disagree": 0}, "on_each_pair's_order": {"agree": 7, "disagree": 0, "too_close_to_tell": 3}}, "PBEsol against r²SCAN+rVV10": {"on_each_member's_sign": {"agree": 5, "disagree": 0}, "on_each_pair's_order": {"agree": 7, "disagree": 0, "too_close_to_tell": 3}, "mean_difference": 0.0054, "mean_absolute_difference_as_percent_of_the_mean_size": 1.0, "mean_absolute_difference_in_changes_between_members_as_percent_of_their_mean_size": 3.4}, "RPBE against r²SCAN+rVV10": {"on_each_member's_sign": {"agree": 5, "disagree": 0}, "on_each_pair's_order": {"agree": 7, "disagree": 0, "too_close_to_tell": 3}, "mean_difference": -0.0214, "mean_absolute_difference_as_percent_of_the_mean_size": 3.8, "mean_absolute_difference_in_changes_between_members_as_percent_of_their_mean_size": 21.5}}}, {"quantity": "adsorption energy, in eV", "methods_and_checks": ["Plane-wave PAW in the DFT code. Sites and paths were searched on a learned potential that was corrected to each member's first method, and were converged in every semilocal one, while any hybrid's values are single points. An adsorption energy is from the clean slab and the free atom, and is negative where the atom binds. Against 26 measured adsorption energies of metal atoms, nearly all on metals, r²SCAN+rVV10's median error is 26% (0.53 eV; always guessing the measured median gives 15%), and it binds too strongly in 21. That misses our mark of 10%."], "members": [{"member": "3% of biaxial compression", "r²SCAN+rVV10": -7.877, "PBEsol": -8.342, "RPBE": -7.062}, {"member": "1.5% of biaxial compression", "r²SCAN+rVV10": -8.13, "PBEsol": -8.596, "RPBE": -7.261}, {"member": "no strain", "r²SCAN+rVV10": -8.335, "PBEsol": -8.807, "RPBE": -7.446}, {"member": "1.5% of biaxial tension", "note": "Its own record lists a doubt.", "r²SCAN+rVV10": -8.568, "PBEsol": -9.025, "RPBE": -7.665}, {"member": "3% of biaxial tension", "note": "Its own record lists a doubt.", "r²SCAN+rVV10": -8.85, "PBEsol": -9.285, "RPBE": -7.919}], "agreement": {"margin": 0.02, "all methods": {"on_each_member's_sign": {"agree": 5, "disagree": 0}, "on_each_pair's_order": {"agree": 10, "disagree": 0}}, "PBEsol against r²SCAN+rVV10": {"on_each_member's_sign": {"agree": 5, "disagree": 0}, "on_each_pair's_order": {"agree": 10, "disagree": 0}, "mean_difference": -0.459, "mean_absolute_difference_as_percent_of_the_mean_size": 5.5, "mean_absolute_difference_in_changes_between_members_as_percent_of_their_mean_size": 3.5}, "RPBE against r²SCAN+rVV10": {"on_each_member's_sign": {"agree": 5, "disagree": 0}, "on_each_pair's_order": {"agree": 10, "disagree": 0}, "mean_difference": 0.881, "mean_absolute_difference_as_percent_of_the_mean_size": 10.6, "mean_absolute_difference_in_changes_between_members_as_percent_of_their_mean_size": 11.2}}}]}